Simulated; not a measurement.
{"formula": "EuAg2SnS4", "space_group": "I222", "property": "orbital make-up of the electronic states", "method": {"name": "r²SCAN, with Löwdin's projections of the states", "program": "our DFT code", "known_error": "In our tests on 61 crystals, our DFT code and VASP agreed within 0.05 eV on a centre and 1 point on a share nine times in ten, but another choice of orbitals often changes a share by 10 to 60% of itself, and typically moves a centre by 0.1 eV, or by 0.3 for an early metal's d and 0.7 for a metal's p."}, "notes": ["Our DFT code projects the states on free atoms' orbitals, made orthogonal by Löwdin's method, and our own script averages over energy, so counts and shares are approximate.", "A shell's centre is the mean energy of the middle 80% of its filled states, over all its element's atoms, and its marks are the means around their 10% and 90% points. Its count includes its share of the bonds, so a formally empty shell has one too.", "Energies are from the valence-band top, and states are counted down to −12 eV, or −17 for Eu 5d, Sn 5s, Sn 5p and S 3p. A shell may have gaps between its marks, so its centre is a mean and needn't be a level. Weight in a distant band can pull a mark far out, and the centre too.", "The shares of the highest filled and the lowest empty state are means over any states that are degenerate with them. Those within 0.3 eV can differ, since a flatter band nearby can outweigh that state.", "The d shell of Eu is wide enough to take in part of the neighbours' states, so its weight in the filled states can be too high.", "These states are calculated without spin–orbit coupling, which would split Eu 4f and Sn 5p, and could mix or swap the make-up of the band edges.", "The remaining notes are on the crystal's structure and ground state.", "r²SCAN can make the volume of a compound of divalent Eu 5% too small.", "r²SCAN puts europium's filled 4f states too high, so the real gap may be much wider than r²SCAN's.", "The ground state's two gaps alone don't show whether spin–orbit coupling has inverted the bands.", "With spin–orbit coupling a gap in r²SCAN is usually too narrow, unless the bands are inverted, so it needn't be nearer the real one than the gap without.", "r²SCAN can choose the wrong magnetic order, or give one to a crystal that really has none."], "caution": "Some of these results are doubtful; see the notes after them.", "structure": {"cell": {"a": 6.927, "b": 7.088, "c": 7.686}, "sites": [["Ag", "4i", 0, 0, 0.3063], ["Eu", "2b", 0.5, 0, 0], ["Sn", "2d", 0, 0.5, 0], ["S", "8k", 0.2018, 0.3049, 0.1801]], "relaxed_in": "r²SCAN", "starting_structure": "a calculated one from the Open Quantum Materials Database"}, "values": {"filled_shells": {"Ag 4d": {"electrons_per_atom": 9.8, "centre_eV": -4.56, "lower_mark_eV": -5.8, "upper_mark_eV": -2.9}, "Eu 5d": {"electrons_per_atom": 1.2, "centre_eV": null, "lower_mark_eV": null, "upper_mark_eV": -2.6}, "Eu 4f": {"electrons_per_atom": 7.0, "centre_eV": -0.05, "lower_mark_eV": -0.1, "upper_mark_eV": 0.0}, "Sn 5s": {"electrons_per_atom": 1.2, "centre_eV": -9.97, "lower_mark_eV": -15.0, "upper_mark_eV": -6.5}, "Sn 5p": {"electrons_per_atom": 2.0, "centre_eV": null, "lower_mark_eV": null, "upper_mark_eV": -3.5}, "S 3p": {"electrons_per_atom": 4.8, "centre_eV": -4.11, "lower_mark_eV": -6.5, "upper_mark_eV": -2.1}}, "shares_within_0.3_eV_of_the_valence_band_top_percent": {"Eu 4f": 98, "S 3p": 1}, "shares_within_0.3_eV_of_the_conduction_band_bottom_percent": {"S 3p": 27, "Sn 5s": 16, "Ag 4d": 4, "Eu 5d": 2, "Eu 4f": 1, "the rest": 49}, "shares_of_the_highest_filled_state_percent": {"Eu 4f": 97, "S 3p": 2}, "shares_of_the_lowest_empty_state_percent": {"S 3p": 22, "Sn 5s": 14, "Ag 4d": 5, "Eu 5d": 2, "Eu 4f": 1, "the rest": 56}}, "ground_state": {"method": "r²SCAN", "program": "our DFT code", "energy_above_hull_meV_per_atom": 42, "magnetic_order": "antiferromagnetic", "kind_of_order_is_decided_in_this_method": false}, "notes_on_the_results": {"notes": ["Part of Eu 5d lies far down, among the s bands, which pull its lower mark down to −14.1 eV, and can pull its centre too, which comes out at −5.84 eV, so neither is given as a value.", "Part of Sn 5p lies far down, among the s bands, which pull its lower mark down to −14.0 eV, and can pull its centre too, which comes out at −7.44 eV, so neither is given as a value.", "The rest of the states lies in shells that aren't named, such as most elements' outer s, or in no orbital, as between the atoms. At the conduction-band bottom it is so large that the named shells are a poor description. Most metals' empty p shells aren't projected on, so their neighbours' counts and shares take in part of that weight.", "The remaining notes are on the crystal's structure and ground state.", "The magnetic order is undecided, since the lowest states are too close to rank with confidence."]}, "run_times": {"this_property": ["Our DFT code, r²SCAN single point with density of states (16 atoms, 80 k-points, 8×8×8 k-mesh for the density of states, spin-polarised): 2.3 min on 16 vCPUs (Intel Xeon)."]}}